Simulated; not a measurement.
{"step": "cyclo[CCCH2CH2CCHCH2CH]* → cyclo[CCCH2CHCCHCH2CH]* + H*", "face": "Ir(111)", "about": "Part of a network of reactions for the thermal atomic layer deposition of Ir on itself. The slab was cut from the crystal at rev-vdW-DF2's lattice (a = 3.859 Å), and is 11.1 Å thick, with its lowest 67% of atoms held. In rev-vdW-DF2's tests of this slab with Cl, CO and an adatom, a finer k-mesh than the energies' moved an energy of adsorption by up to 0.02 eV (1.0%), a wider cell (where the site was the same) by 0.05 eV (2.3%), and more held layers by 0.06 eV (2.9%), where the percentages are of those energies' mean size.", "method": "Plane-wave PAW DFT in our DFT code. rev-vdW-DF2 made the structures and vibrations, from starts that learned potentials proposed, and r²SCAN+rVV10, optB88-vdW and RPBE are single points on those structures. optB88-vdW is close kin to rev-vdW-DF2, so their agreement shows little, and RPBE has no dispersion, so it binds large fragments too weakly. A star marks what is adsorbed. Each fragment is alone in its cell on a clean face, where a film that grows is crowded and rough. Energies are electronic, with no zero-point energy unless they say so. The slab is Ir96, with its lowest 64 atoms held, in a cell of 1.03 nm² by 27.5 Å, with a dipole correction. Its k-mesh is 2×2 shifted for structures and 3×3 shifted for energies, which are extrapolated from a Gaussian smearing of 0.2 eV. Each energy had a search for lower electronic states. rev-vdW-DF2's also tested for a magnet, and the other methods have spin only where it found one. Wavenumbers are with the slab held still, so by the reduced mass the stretch of a bond to one of its atoms is too low, by up to about half where that atom is much the lighter. Reactants and products are each at their lowest found, and apart, from runs that aren't among those timed here. Atoms count as bonded within 1.22 times the sum of their covalent radii plus 0.1 Å, and hollows of different stacking aren't told apart.", "search": "The learned potential PET-MAD began 18 scans and 40 guesses with the bonds half made, and refined the lowest, which it also tried at 24 other places. Another learned potential climbed from 32 copies of the lowest tops. DFT tried 1 of the lowest paths, and a lower one may exist. Moves between sites and conformers are taken to be faster than the step. One calculator jumped between all these structures, which is the likely cause of any warning on its trajectory's energy.", "known_errors": ["Against 15 barriers of small molecules on Ru, Rh, Ir and NiAl, derived from measurements (three are those of functionals that match molecular beams, one of them RPBE), the mean absolute error was 0.41 eV (46% of the mean size) in rev-vdW-DF2, 0.50 (55%) in r²SCAN+rVV10, 0.35 (39%) in optB88-vdW and 0.16 (18%) in RPBE. On average rev-vdW-DF2 put the 7 from the gas 0.56 eV (77%) too low, the 5 splittings on the surface 0.29 eV (31%) too low and the 3 recombinations 0.28 eV (22%) too high. In rev-vdW-DF2, 29 differences between them of over 0.2 eV (0.87 on average) were 58% off, and 86% had the right sign. So rev-vdW-DF2 missed our pass mark (0.2 eV and 25%, with differences under 50% off and 85% right in sign). RPBE met it. Trends between faces are barely tested. No measured case had a halogen, a precursor or a large ligand, or was on Mo or a silicide.", "A random 162 steps were searched again on PET-MAD alone, about three times as hard and from another seed. In rev-vdW-DF2 its top was over 0.1 eV lower (about 14% of a typical barrier) in 24, and that much higher in 11. Only 10 of the lower ones were converged saddles that lead to the products, and those were at most 0.5 eV lower.", "As a test of the program alone, VASP made r²SCAN+rVV10 single points on the same structures for 1099 steps of smaller fragments without spin. Its barriers differed from our DFT code's by a mean 0.004 eV (0.6% of their mean size), and by at most 0.03."], "outcome": "The top is a saddle that was converged on DFT's forces, with a negative curvature along its mode. DFT relaxations from its two sides gave the structures before and after it. Those could stop at 0.05 eV/Å, so either may be a shelf and no true minimum.", "top_above_the_reactants_eV": {"rev-vdW-DF2": 0.71, "r²SCAN+rVV10": 0.69, "optB88-vdW": 0.8, "RPBE": 0.83, "range": "0.14 eV, 18% of their mean size (0.11 eV without RPBE)"}, "reaction_energy_eV": {"rev-vdW-DF2": 0.06, "r²SCAN+rVV10": 0.03, "optB88-vdW": 0.13, "RPBE": 0.18, "range": "0.15 eV, of values near zero (0.10 eV without RPBE)", "signs": "too near zero to tell"}, "rates": {"about": "By transition-state theory, at kT/h over the highest in free energy of the top and the two sides, with no tunnelling, diffusion or count of equivalent paths. Where two fragments meet, a constant is per site, and is to be multiplied by both coverages. The adsorbate's atoms vibrate harmonically on a rigid slab, with imaginary modes and those under 50 cm⁻¹ raised to that, which understates the entropy of what is loosely bound.", "°C": [200, 300, 400], "forward": {"rev-vdW-DF2_zero_point_change_to_the_top_eV": -0.15, "rev-vdW-DF2_prefactor_over_the_top_at_300_°C_per_s": "5.7e+12", "log10_rate_constant_per_s": {"rev-vdW-DF2": [6.7, 7.8, 8.6], "r²SCAN+rVV10": [6.8, 7.9, 8.7], "optB88-vdW": [5.7, 7.0, 7.9], "RPBE": [5.4, 6.7, 7.7], "range": [1.4, 1.2, 1.0], "range_without_RPBE": [1.1, 0.9, 0.8]}}, "backward": {"rev-vdW-DF2_zero_point_change_to_the_top_eV": -0.01, "rev-vdW-DF2_prefactor_over_the_top_at_300_°C_per_s": "6.5e+12", "log10_rate_constant_per_s": {"rev-vdW-DF2": [6.0, 7.2, 8.0], "r²SCAN+rVV10": [5.8, 7.0, 7.9], "optB88-vdW": [5.6, 6.9, 7.8], "RPBE": [5.9, 7.1, 8.0], "range": [0.4, 0.3, 0.2], "range_without_RPBE": [0.4, 0.3, 0.2]}}}, "in_rev-vdW-DF2": {"apart": {"cyclo[CCCH2CH2CCHCH2CH]*": "C to 2 Ir (×3); C to 1 Ir (×2)", "cyclo[CCCH2CHCCHCH2CH]*": "C to 2 Ir (×3); C to 1 Ir (×3)", "H*": "H to 1 Ir"}, "along_the_path": {"before": {"eV_against_the_top_on_the_structures_mesh": -0.7, "parting_C6–H8_Å": 1.11, "bonded": "C to 2 Ir (×3); C to 1 Ir (×2)"}, "top": {"eV_against_the_top_on_the_structures_mesh": 0.0, "parting_C6–H8_Å": 1.55, "bonded": "C to 2 Ir (×3); C to 1 Ir (×3); H to 1 Ir"}, "after": {"eV_against_the_top_on_the_structures_mesh": -0.52, "parting_C6–H8_Å": 2.76, "bonded": "C to 2 Ir (×3); C to 1 Ir (×3); H to 2 Ir"}}, "at_the_top": {"bonds_to_the_slab_Å": {"C1–Ir(s)": [2.01, 2.21], "C2–Ir(s)": [2.05, 2.22], "C6–Ir(s)": [2.38], "H8–Ir(s)": [1.63], "C9–Ir(s)": [2.02, 2.11], "C10–Ir(s)": [2.18], "C15–Ir(s)": [2.19]}, "own_bonds_Å": {"C1–C2": 1.42, "C2–C3": 1.51, "C3–C6": 1.52, "C6–C9": 1.51, "C9–C10": 1.5, "C10–C12": 1.53, "C1–C15": 1.48, "C12–C15": 1.53}, "bader_charge_e": -0.49, "bader_charges_e": {"C1": -0.23, "C2": -0.18, "C3": 0.06, "C6": -0.04, "C9": -0.21, "C10": -0.07, "C12": 0.05, "C15": -0.06}, "work_function_eV": {"clean": 5.75, "with_it": 4.43}, "d_band_centre_of_the_bonded_atoms_when_clean_eV": -2.13, "largest_move_of_a_slab_atom_Å": 0.22, "wavenumbers_cm-1": "779i 192 228 232 279 297 329 400 406 428 445 468 484 511 598 651 696 725 812 836 869 896 905 939 959 985 998 1066 1080 1096 1130 1164 1182 1193 1265 1268 1302 1343 1400 1425 2065 2845 2921 2933 2934 2966 2977 2992", "structure_Å": "C1 0.00 0.00 1.59; C2 -0.59 -1.29 1.72; C3 -1.53 -1.69 2.84; H4 -1.36 -1.07 3.74; H5 -1.39 -2.74 3.11; C6 -2.93 -1.44 2.29; H7 -3.75 -1.60 3.01; H8 -3.34 -2.84 1.76; C9 -3.04 -0.11 1.58; C10 -2.86 1.29 2.08; H11 -3.74 1.66 2.63; C12 -1.57 1.65 2.84; H13 -1.57 1.13 3.82; H14 -1.60 2.72 3.07; C15 -0.25 1.36 2.11; H16 0.61 1.79 2.64; Ir(s) -1.58 -0.20 0.06; Ir(s) 1.24 -0.15 0.02; Ir(s) -0.14 -2.53 0.15; Ir(s) -3.00 -2.56 0.19; Ir(s) -4.34 -0.15 0.03; Ir(s) -2.94 2.22 0.11; Ir(s) -0.18 2.23 0.11"}}, "run_times": ["a search for a fragment's poses with the learned potential PET-MAD (112 atoms): 961 s on 16 vCPUs (AMD EPYC).", "a search for a step's saddles with the learned potential PET-MAD (112 atoms): 1,397 s on 16 vCPUs (AMD EPYC).", "rev-vdW-DF2 search for a saddle and its ends in our DFT code, with the learned potential PET-MAD choosing the steps (112 atoms): 878 s on 16 vCPUs (AMD EPYC).", "rev-vdW-DF2 relaxation of a slab in our DFT code (96 atoms): 58 s on 16 vCPUs (AMD EPYC).", "rev-vdW-DF2 single point on a slab in our DFT code, with a search for lower electronic states, 3 runs (96 to 112 atoms): 30 to 807 s each on 16 vCPUs (AMD EPYC).", "r²SCAN+rVV10 single point on a slab in our DFT code, with a search for lower electronic states, 2 runs (96 to 112 atoms): 206 to 332 s each on 16 vCPUs (AMD EPYC).", "optB88-vdW single point on a slab in our DFT code, with a search for lower electronic states, 2 runs (96 to 112 atoms): 52 to 87 s each on 16 vCPUs (AMD EPYC).", "RPBE single point on a slab in our DFT code, with a search for lower electronic states, 2 runs (96 to 112 atoms): 39 to 81 s each on 16 vCPUs (AMD EPYC).", "searches for saddles and their ends with a learned potential, and not DFT (112 atoms): 18 s on one shared H100.", "rev-vdW-DF2 force constants of an adsorbate by finite differences in our DFT code, 3 runs (112 atoms): 893 to 1,126 s each on 16 vCPUs (AMD EPYC)."]}